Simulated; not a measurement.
{"formula": "Sc2Mn2Ni15", "space_group": "R-3m", "property": "plasma frequency and Fermi velocity", "method": {"name": "r²SCAN", "program": "The DFT code and BoltzTraP2 26.3.1", "known_error": "In our tests on 28 metals, its plasma frequencies missed the measured ones by 13% in the median and were mostly too high, most of all in the magnets Fe and FeSn, at 1.7 and 2.6 times the measured."}, "notes": ["BoltzTraP2 interpolated the bands from 2128 irreducible k-points. The sums over the Fermi surface are at 300 K, without spin–orbit coupling. The plasma frequency is Drude's, unscreened. All electrons are taken to have one mean free path λ, which isn't calculated. Correlations that make electrons heavier are left out.", "These are the figures of the magnetic order that is given, and can change much with that order.", "The remaining notes are on the crystal's structure and ground state.", "r²SCAN can give a metal moments that are too large, or that the real one lacks, and can choose the wrong order."], "values": {"plasma_frequency_eV": 3.29, "rms_fermi_velocity_1e5_m_per_s": 2.39, "resistivity_times_mean_free_path_1e-16_ohm_m2": 14.1, "lowest_plasma_frequency_eV": 3.11, "highest_plasma_frequency_eV": 3.63, "resistivity_times_mean_free_path_along_best_axis_1e-16_ohm_m2": 11.5, "resistivity_times_mean_free_path_along_worst_axis_1e-16_ohm_m2": 15.8, "spin_polarisation_of_current_percent": 42}, "structure": {"cell": {"a": 8.139, "c": 12.019}, "sites": [["Sc", "6c", 0, 0, 0.3492], ["Mn", "6c", 0, 0, 0.1042], ["Ni", "9d", 0.5, 0, 0.5], ["Ni", "18f", 0.304, 0, 0], ["Ni", "18h", 0.1647, 0.8353, 0.4883]], "relaxed_in": "r²SCAN", "starting_structure": "a calculated one from the Alexandria database"}, "ground_state": {"method": "r²SCAN", "program": "dft", "energy_above_hull_meV_per_atom": 63, "magnetic_order": "ferromagnetic"}, "notes_on_the_results": {"notes": ["The plasma frequency is 3.11 eV in the ab plane and 3.63 along c, with a root mean square of 3.29.", "The resistivity times λ is 15.8 × 10⁻¹⁶ Ω m² in the ab plane and 11.5 along c, with a harmonic mean of 14.1.", "The mean plasma frequency is 2.78 eV for the majority spin and 1.77 eV for the minority spin, which add in squares. In these sums the two spins have 0.14 and 0.73 states per eV and atom, with root-mean-square velocities of 4.99 and 1.40 × 10⁵ m/s. With one relaxation time, the current's spin polarisation is 42%, in favour of the majority spin."]}, "run_times": {"this_property": ["r²SCAN single point with band energies, 25 runs (19 atoms, 400 k-points, spin-polarised): from 32 s (bands at 50 k-points) to 2.9 min (bands at 160 k-points) on 16 vCPUs, summing to 41 min.", "BoltzTraP2, band interpolation and Boltzmann transport, 5 runs (19 atoms): from 5 s (25 bands, 100 irreducible k-points) to 48 s (26 bands, 2,128 irreducible k-points) on 4 vCPUs (AMD EPYC), summing to 85 s.", "Together these used 11 vCPU-hours."]}}